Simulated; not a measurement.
{"formula": "Ga4GeSb2Te", "space_group": "I-42m", "property": "point defect", "of": {"defect": "Sb on Ge's site"}, "method": {"name": "HSE06 supercell at one k-point, with the atoms held where r²SCAN+rVV10 left them after a search in PBEsol, and corrected for its size", "program": "VASP 6.6.1, with our DFT code for the band gap and the permittivities, and pydefect 0.10.1 for the correction", "known_error": "This sort of defect wasn't checked systematically, but donors' levels deeper than 0.1 eV were 0.3 eV from measured ones on average, and anion vacancies' 0.5 eV."}, "notes": ["Charges from +1 to −1 were calculated, in a supercell of 48 atoms whose images lie 11.3 Å apart. There, at one mean-value k-point, away from Γ, VASP relaxed eight defect structures with PBEsol, and then, with r²SCAN+rVV10, the best at each charge that the defect held. A relaxation stops, often at its first step in the second functional, once it is predicted to gain under 4 meV more in the first or 8 meV in the second, and that gain is counted. One that runs out of steps may have up to 50 meV left. The size correction (after Kumagai and Oba) uses a static permittivity of 16.1 to 16.5 by axis.", "Only the nearest neighbours are listed, so longer bonds may be left out.", "A shallow level's depth isn't the hybrid's own, since the model takes its mass and permittivity from the study in r²SCAN.", "The remaining notes are on the crystal's structure and ground state.", "The ground state's two gaps alone don't show whether spin–orbit coupling has inverted the bands.", "Without spin–orbit coupling, a narrow gap in r²SCAN+rVV10 of a compound of Sb, Te, Hg or Tl can be too wide as well as too narrow.", "With spin–orbit coupling a gap in r²SCAN+rVV10 is usually too narrow, unless the bands are inverted, so it needn't be nearer the real one than the gap without."], "caution": "Some of these results are doubtful; see the notes after them.", "values": {"host_band_gap_eV": 0.91, "stable_charges": [1, 0], "transition_levels": [{"charges": "+1/0", "above_valence_band_eV": 0.91, "below_conduction_band_eV": 0.0, "kind": "shallow donor"}]}, "structure": {"cell": {"a": 6.022, "c": 12.047}, "sites": [["Ga", "8i", 0.228, 0.228, 0.1223], ["Ge", "2a", 0, 0, 0], ["Sb", "4d", 0, 0.5, 0.25], ["Te", "2b", 0, 0, 0.5]], "relaxed_in": "r²SCAN+rVV10", "starting_structure": "a calculated one, made by putting other elements into a structure from the Materials Project or the Crystallography Open Database and relaxing it with the learned potential PET-OMat"}, "ground_state": {"method": "r²SCAN+rVV10", "program": "our DFT code", "energy_above_hull_meV_per_atom": 5, "magnetic_order": "none"}, "notes_on_the_results": {"notes": ["VASP then ran HSE06 on two of the defect's structures and on the perfect cell, with the atoms held. Those are the states that were stable in r²SCAN or might become so, and the hybrid hasn't tested any other charge. The valence-band top is the perfect cell's highest level, moved by r²SCAN's step from its k-point to the true top, and the gap of 0.9 eV is HSE06's by our DFT code. These values leave out spin–orbit coupling, which narrows the ground state's gap by 0.19 eV.", "As the Fermi level rises through the gap, the defect's charge goes from +1 to 0. (+1/0) is shallow: no deeper state of its electron was found, and a hydrogen-like model with a calculated band mass of 0.15 free-electron masses binds it by under 0.01 eV. No negative state was found to be stable in the gap.", "Counting from the valence-band top, the study from r²SCAN+rVV10's energies, in the same gap, has (+1/0) shallow, under 0.01 eV from the conduction-band bottom by a hydrogen-like model.", "At a charge of +1, it has 4 Ga at 2.63 Å, where Ge had 4 Ga at 2.44 Å.", "In HSE06 some of the charge is in a band at a charge of 0, so that state is left out.", "At a charge of −1 the extra electrons spread widely from each of the search's usual starting structures that settled in PBEsol, whose conduction band lies too low. So three distorted starting structures were relaxed again at a k-point where that band lies 0.45 eV higher. The lowest structure that kept those electrons localised gave no such state back at the usual k-point, with its atoms held. A DX centre isn't ruled out.", "These further numbers aren't settled. A state at a charge of 0 isn't counted, since some of the charge is in a band. If it is counted, then by HSE06's own states, at +1 and 0, (+1/0) lies 0.30 eV inside the conduction band. The energy of so spread an electron depends on the cell. At its one k-point, the perfect crystal's lowest empty level lies 0.55 eV above the conduction-band bottom, and the electron gains up to 0.10 eV by exchange with itself."]}, "run_times": {"this_property": ["Our DFT code, r²SCAN single point, 2 runs (8 atoms): 8 s (75 k-points) and 9 s (200 k-points) on 4 vCPUs (Intel Xeon).", "Our DFT code, r²SCAN single point with band energies, 3 runs (8 atoms, 5×5×5 k-mesh): from 9 s (bands at 4 k-points) to 20 s (bands at 70 k-points) on 4 vCPUs (Intel Xeon), summing to 39 s.", "Our DFT code, HSE06 single point with band energies (8 atoms, 75 k-points, bands at 1 k-point): 53 s on 16 vCPUs (AMD EPYC).", "Our DFT code, r²SCAN DFPT Γ-point phonons, permittivity and Born charges with their ground state (8 atoms, 200 k-points, further k-points of its own for the field's response): 2.4 min on 16 vCPUs (Intel Xeon).", "pydefect, finite-size charge corrections, 9 runs: 2 to 3 s each on 4 vCPUs, summing to 20 s.", "Its runs, timed or not, include those on the perfect crystal, and the semilocal search for the defect's structures."]}}